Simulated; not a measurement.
{"layers_of": "CH3", "formula": "CH3", "series": "Only the coverage changes.", "face": "CoSi(100)", "about": "Part of a network of reactions for the thermal atomic layer deposition of CoSi on itself. The slab was cut from the crystal at rev-vdW-DF2's lattice (a = 4.419 Å), and is 7.5 Å thick, with its lowest 50% of atoms held and Co and Si outermost. In rev-vdW-DF2 it had the lowest surface energy, by only 1 to 3%, of 29 endings of 6 low-index faces that aren't polar, each in its smallest cell, at chemical potentials midway between those of the film's equilibria with its two neighbouring solids. In rev-vdW-DF2's tests of this slab with Cl, CO and an adatom, a finer k-mesh than the energies' moved an energy of adsorption by up to 0.008 eV (0.5%), a wider cell (where the site was the same) by 0.005 eV (0.3%), and more held layers by 0.01 eV (0.7%), where the percentages are of those energies' mean size. The clean slab has no moment in rev-vdW-DF2, but r²SCAN+rVV10 has a magnetic state that is 20 meV an atom lower, which isn't used.", "method": "Plane-wave PAW DFT in our DFT code. rev-vdW-DF2 made the structures and vibrations, from starts that learned potentials proposed, and r²SCAN+rVV10, optB88-vdW and RPBE are single points on those structures. optB88-vdW is close kin to rev-vdW-DF2, so their agreement shows little. RPBE has no dispersion, so it binds large fragments too weakly, to the slab and to each other. A star marks what is adsorbed. Energies are electronic, with no zero-point energy unless they say so. PET-MAD ran with D3 dispersion. The slab is Co48Si48, with its lowest 48 atoms held, in a cell of 1.17 nm² by 25 Å, with a dipole correction. Its k-mesh is 2×2 shifted for structures and 3×3 for energies, which are extrapolated from a Gaussian smearing of 0.2 eV. Each energy had a search for lower electronic states. rev-vdW-DF2's also tested for a magnet, and the other methods have spin only where it found one. Each layer is the lowest that was found with every copy whole and touching the slab, and with no atom of the slab over about 1.8 Å from its site. It has to repeat with the cell, so an order that doesn't fit is missed. Copies may not come within bonding distance, of about 1.25 single bonds, except by metal, Si or B atoms, or as bare P. Nothing here tests a layer against breaking up, or against a compound of the film.", "known_errors": ["Against 9 binding energies of H, O and small molecules on Ru, Rh and Ir, derived from measurements, the mean absolute error was 0.33 eV (29% of the mean size) in rev-vdW-DF2, 0.49 (43%) in r²SCAN+rVV10, 0.33 (29%) in optB88-vdW and 0.29 (25%) in RPBE. In rev-vdW-DF2, all of them were too strong. RPBE's error is mostly that of NH₃ and two alkanes, which it binds too weakly or not at all. In rev-vdW-DF2, 7 differences between them of over 0.2 eV (0.61 on average) were 25% off, and 100% had the right sign. So rev-vdW-DF2 missed our pass mark (0.2 eV and 25%, with differences under 50% off and 85% right in sign). Trends between faces are barely tested. No measured case had a halogen, a precursor or a large ligand, or was on Mo or a compound.", "Against the 7 densest layers seen in vacuum on Ru and Rh, the mean absolute error was 0.10 of a layer (17% of the mean size) in rev-vdW-DF2, 0.14 (23%) in r²SCAN+rVV10, 0.10 (17%) in optB88-vdW and 0.08 (14%) in RPBE. Ours end where one more molecule binds by under 30 kT, partly at assumed temperatures, and Cl's and Br's were 56% and 31% too dense in rev-vdW-DF2, though slow sticking may limit the measured ones. Against 2 measured falls of binding with coverage on Ru, the mean absolute error was 0.18 eV (41% of the mean size) in rev-vdW-DF2, 0.15 (34%) in r²SCAN+rVV10, 0.18 (40%) in optB88-vdW and 0.07 (16%) in RPBE. So rev-vdW-DF2 met our pass mark (20% in the layers, and 0.2 eV and 50% in the falls). No measured case was of a large ligand, or on Mo or a compound.", "For 42 random fragments and faces, a search twice as long from another seed differed by 0.010 eV a copy on average over 216 counts (4% of their mean change with coverage), and 0.24 at worst, where no atom of the slab had moved by over 0.8 Å. Where one had, it was 0.037 eV a copy on average over 69 counts (11% of their mean change with coverage), and 0.23 at worst.", "In 54 random cases with no spin in the narrower cells, VASP's r²SCAN+rVV10 gave the changes in a copy's mean energy with coverage within 0.011 eV of this program's on average (2.4% of their mean size), and 0.05 eV at worst."], "search": "At each count the learned potential PET-MAD began 64 to 96 relaxations, of ordered and random arrangements and of changes to the lowest. Another learned potential also ranked the lowest, with short anneals. DFT relaxed up to 5 of each count, and a lower one may exist.", "reaction": "CH3(g) → CH3*", "how_to_read": "A further copy's energy is the mean for those added since the row before. Structures have z from the clean slab's highest atom, and leave out H. Distances between copies leave out H. Only the last listed copy vibrates, with everything else still, and it needn't be a typical one.", "clean_face_in_rev-vdW-DF2": {"sides_Å": [[12.5, 0.0], [-3.12, 9.37]], "repeats_of_its_smallest_cell": 6, "work_function_eV": 4.79, "highest_atoms_Å": "Si 7.82 3.70 -2.17; Si 10.94 0.57 -2.17; Si 1.57 3.70 -2.17; Si 4.69 0.57 -2.17; Si 4.69 6.82 -2.17; Si -1.56 6.82 -2.17; Co 5.61 4.66 -2.16; Co 8.74 1.54 -2.16; Co -0.64 4.66 -2.16; Co 2.48 1.54 -2.16; Co 2.48 7.79 -2.16; Co 8.73 7.79 -2.16; Co 4.73 2.49 -0.87; Co 4.74 8.74 -0.87; Co 10.98 2.49 -0.86; Co -1.52 8.74 -0.87; Co 1.61 5.62 -0.87; Co 7.86 5.61 -0.87; Si 6.86 1.55 -0.64; Si 6.86 7.79 -0.64; Si 0.61 1.55 -0.64; Si 0.61 7.80 -0.64; Si 3.73 4.67 -0.64; Si 9.98 4.67 -0.64; Si 6.35 4.07 0.00; Si 9.47 0.95 0.00; Si 0.10 4.08 0.00; Si 3.22 0.95 0.00; Si 3.22 7.20 0.00; Si 9.47 7.20 0.00; Co 8.46 3.07 -0.07; Co 8.46 9.32 -0.07; Co 2.21 3.08 -0.07; Co 2.21 9.33 -0.07; Co 5.34 6.20 -0.07; Co -0.91 6.20 -0.07"}, "layers": [{"copies": 1, "per_nm²": 0.9, "each_further_copy_eV": {"rev-vdW-DF2": -2.3, "r²SCAN+rVV10": -2.27, "optB88-vdW": -2.23, "RPBE": -1.78, "range": "0.52 eV, 24% of their mean size (0.07 eV without RPBE)", "signs": "agree"}, "in_rev-vdW-DF2": {"copies_by_their_bonds": {"C to 1 Co and 1 Si; H to 1 Co": 1}, "bonds_to_the_slab_Å": {"C–Co": "2.35", "C–Si": "1.93", "H–Co": "1.84"}, "mean_bader_charge_e": -0.63, "work_function_eV": 4.56, "largest_move_of_a_slab_atom_Å": 0.12, "the_last_copy's_wavenumbers_cm-1": "146 191 306 492 721 758 1275 1290 1427 2447 2963 3034", "structure_Å": "C 8.90 7.91 1.79"}}, {"copies": 4, "per_nm²": 3.4, "each_further_copy_eV": {"rev-vdW-DF2": -2.27, "r²SCAN+rVV10": -2.22, "optB88-vdW": -2.21, "RPBE": -1.72, "range": "0.55 eV, 26% of their mean size (0.06 eV without RPBE)", "signs": "agree"}, "mean_of_all_copies_eV": {"rev-vdW-DF2": -2.27, "r²SCAN+rVV10": -2.23, "optB88-vdW": -2.22, "RPBE": -1.74}, "in_rev-vdW-DF2": {"copies_by_their_bonds": {"C to 1 Co and 1 Si; H to 1 Co": 3, "C to 1 Co and 1 Si": 1}, "bonds_to_the_slab_Å": {"C–Co": "2.34 to 2.35", "C–Si": "1.93", "H–Co": "1.82 to 1.83"}, "to_the_nearest_other_copy_Å": "4.41 to 4.42", "mean_bader_charge_e": -0.65, "work_function_eV": 4.15, "largest_move_of_a_slab_atom_Å": 0.13, "the_last_copy_is_bonded": "C to 1 Co and 1 Si; H to 1 Co", "the_last_copy's_wavenumbers_cm-1": "147 191 328 490 713 759 1273 1285 1429 2389 2954 3028", "structure_Å": "C -0.49 4.80 1.79; C 2.66 7.93 1.78; C 8.85 7.89 1.80; C 2.64 1.66 1.79"}}, {"copies": 6, "per_nm²": 5.1, "each_further_copy_eV": {"rev-vdW-DF2": -2.2, "r²SCAN+rVV10": -2.16, "optB88-vdW": -2.15, "RPBE": -1.63, "range": "0.57 eV, 28% of their mean size (0.05 eV without RPBE)", "signs": "agree"}, "mean_of_all_copies_eV": {"rev-vdW-DF2": -2.25, "r²SCAN+rVV10": -2.21, "optB88-vdW": -2.19, "RPBE": -1.7}, "in_rev-vdW-DF2": {"copies_by_their_bonds": {"C to 1 Co and 1 Si; H to 1 Co": 6}, "bonds_to_the_slab_Å": {"C–Co": "2.34", "C–Si": "1.93 to 1.94", "H–Co": "1.82"}, "to_the_nearest_other_copy_Å": "4.42", "mean_bader_charge_e": -0.66, "work_function_eV": 3.96, "largest_move_of_a_slab_atom_Å": 0.12, "the_last_copy's_wavenumbers_cm-1": "152 195 335 487 713 754 1271 1282 1429 2384 2950 3023", "structure_Å": "C -0.51 4.78 1.78; C 2.62 7.91 1.78; C 8.87 7.91 1.78; C 2.63 1.66 1.78; C 5.75 4.79 1.78; C 8.87 1.66 1.78"}}, {"copies": 8, "per_nm²": 6.8, "each_further_copy_eV": {"rev-vdW-DF2": -1.76, "r²SCAN+rVV10": -1.58, "optB88-vdW": -1.79, "RPBE": -1.09, "range": "0.70 eV, 45% of their mean size (0.21 eV without RPBE)", "signs": "agree"}, "mean_of_all_copies_eV": {"rev-vdW-DF2": -2.13, "r²SCAN+rVV10": -2.05, "optB88-vdW": -2.09, "RPBE": -1.55}, "in_rev-vdW-DF2": {"copies_by_their_bonds": {"C to 1 Co and 1 Si; H to 1 Co": 4, "C to 1 Co": 2, "C to 1 Si": 2}, "bonds_to_the_slab_Å": {"C–Co": "2.00 to 2.33", "C–Si": "1.93", "H–Co": "1.78 to 1.82"}, "to_the_nearest_other_copy_Å": "3.13 to 3.58", "mean_bader_charge_e": -0.54, "work_function_eV": 4.32, "largest_move_of_a_slab_atom_Å": 0.27, "the_last_copy_is_bonded": "C to 1 Si", "the_last_copy's_wavenumbers_cm-1": "159 211 245 497 719 754 1191 1385 1401 2924 3007 3020", "structure_Å": "C 2.62 7.88 1.75; C 8.87 7.88 1.75; C 2.50 3.55 1.93; C 8.75 3.55 1.93; C 5.81 4.89 1.76; C -0.44 4.89 1.76; C 8.99 0.43 2.06; C 2.74 0.43 2.06"}}, {"copies": 10, "per_nm²": 8.5, "each_further_copy_eV": {"rev-vdW-DF2": -1.49, "r²SCAN+rVV10": -1.33, "optB88-vdW": -1.5, "RPBE": -0.73, "range": "0.77 eV, 61% of their mean size (0.17 eV without RPBE)", "signs": "agree"}, "mean_of_all_copies_eV": {"rev-vdW-DF2": -2.0, "r²SCAN+rVV10": -1.91, "optB88-vdW": -1.98, "RPBE": -1.38}, "in_rev-vdW-DF2": {"copies_by_their_bonds": {"C to 1 Si": 4, "C to 1 Co": 4, "C to 1 Co and 1 Si; H to 1 Co": 2}, "bonds_to_the_slab_Å": {"C–Co": "1.99 to 2.30", "C–Si": "1.92 to 1.93", "H–Co": "1.78 to 1.79"}, "to_the_nearest_other_copy_Å": "3.00 to 3.38", "mean_bader_charge_e": -0.48, "work_function_eV": 4.47, "largest_move_of_a_slab_atom_Å": 0.35, "the_last_copy_is_bonded": "C to 1 Co and 1 Si; H to 1 Co", "the_last_copy's_wavenumbers_cm-1": "195 252 345 492 711 782 1268 1304 1453 2371 2986 3052", "structure_Å": "C 5.92 3.93 2.01; C 5.51 0.18 1.98; C -0.34 3.92 2.01; C 5.58 7.28 1.71; C 8.97 6.44 2.09; C 2.65 1.72 1.74; C -0.66 7.28 1.71; C 2.72 6.44 2.09; C 11.76 0.18 1.98; C 8.90 1.71 1.74"}}, {"copies": 12, "per_nm²": 10.2, "each_further_copy_eV": {"rev-vdW-DF2": -0.65, "r²SCAN+rVV10": -0.51, "optB88-vdW": -0.64, "RPBE": 0.26, "range": "0.91 eV, 177% of their mean size (0.14 eV without RPBE)", "signs": "differ, but only by RPBE's"}, "mean_of_all_copies_eV": {"rev-vdW-DF2": -1.78, "r²SCAN+rVV10": -1.67, "optB88-vdW": -1.75, "RPBE": -1.11}, "in_rev-vdW-DF2": {"copies_by_their_bonds": {"C to 1 Si": 6, "C to 1 Co": 6}, "bonds_to_the_slab_Å": {"C–Co": "1.98 to 1.99", "C–Si": "1.92 to 1.93"}, "to_the_nearest_other_copy_Å": "2.87 to 2.97", "mean_bader_charge_e": -0.43, "work_function_eV": 4.56, "largest_move_of_a_slab_atom_Å": 0.34, "the_last_copy_is_bonded": "C to 1 Si", "the_last_copy's_wavenumbers_cm-1": "265 327 336 477 721 741 1214 1406 1417 3000 3078 3081", "structure_Å": "C 8.63 7.12 1.84; C 2.93 0.44 2.19; C 9.04 3.41 1.85; C 2.79 3.41 1.85; C -1.02 6.70 1.87; C 5.23 6.70 1.87; C 5.81 0.91 1.65; C 6.17 3.99 2.20; C 2.38 7.12 1.84; C 12.06 0.91 1.65; C -0.08 3.99 2.19; C 9.17 0.43 2.19"}}, {"copies": 13, "per_nm²": 11.1, "mean_of_all_copies_eV": {"rev-vdW-DF2": -1.59, "r²SCAN+rVV10": -1.49, "optB88-vdW": -1.56, "RPBE": -0.9}, "in_rev-vdW-DF2": {"copies_by_their_bonds": {"C to 1 Co": 6, "C to 1 Si": 5, "C to 1 Co and 1 Si; H to 1 Co": 2}, "bonds_to_the_slab_Å": {"C–Co": "1.97 to 2.35", "C–Si": "1.88 to 1.95", "H–Co": "1.75 to 1.77"}, "to_the_nearest_other_copy_Å": "2.76 to 2.97", "mean_bader_charge_e": -0.47, "work_function_eV": 4.39, "largest_move_of_a_slab_atom_Å": 1.5, "the_last_copy_is_bonded": "C to 1 Si", "the_last_copy's_wavenumbers_cm-1": "249 300 377 508 697 703 1190 1387 1405 2987 3074 3077", "structure_Å": "C 2.63 1.12 1.89; C 10.18 8.36 3.05; C 3.33 6.94 2.19; C 5.37 9.47 1.35; C -0.55 3.71 2.09; C 9.74 6.17 1.43; C 6.57 6.69 1.64; C 5.36 0.30 1.93; C 11.27 0.61 1.88; C 0.07 6.72 1.85; C 2.31 3.93 1.81; C 8.50 3.12 1.95; C 5.65 3.95 1.92"}}, {"copies": 14, "per_nm²": 11.9, "mean_of_all_copies_eV": {"rev-vdW-DF2": -1.44, "r²SCAN+rVV10": -1.32, "optB88-vdW": -1.43, "RPBE": -0.75}, "in_rev-vdW-DF2": {"copies_by_their_bonds": {"C to 1 Si": 6, "C to 1 Co": 6, "C to 1 Co and 1 Si; H to 1 Co": 2}, "bonds_to_the_slab_Å": {"C–Co": "1.98 to 2.31", "C–Si": "1.88 to 1.95", "H–Co": "1.72"}, "to_the_nearest_other_copy_Å": "2.69 to 3.04", "mean_bader_charge_e": -0.48, "work_function_eV": 4.41, "largest_move_of_a_slab_atom_Å": 1.54, "the_last_copy_is_bonded": "C to 1 Co", "the_last_copy's_wavenumbers_cm-1": "252 383 484 584 698 817 1197 1418 1467 2990 3074 3102", "structure_Å": "C 2.77 0.78 2.22; C 0.79 5.07 3.08; C 2.92 6.90 2.14; C 11.77 0.31 1.88; C 5.52 0.31 1.88; C 9.88 3.64 1.67; C 0.58 3.03 1.35; C 7.04 5.07 3.08; C 3.63 3.64 1.67; C 5.61 7.14 1.74; C 9.02 0.77 2.22; C 6.83 3.03 1.35; C 9.17 6.90 2.14; C -0.64 7.13 1.74"}}, {"copies": 15, "per_nm²": 12.8, "mean_of_all_copies_eV": {"rev-vdW-DF2": -1.15, "r²SCAN+rVV10": -1.02, "optB88-vdW": -1.1, "RPBE": -0.43}, "in_rev-vdW-DF2": {"copies_by_their_bonds": {"C to 1 Co": 6, "C to 1 Si": 4, "C to 1 Co and 1 Si; H to 1 Co": 2, "C to 2 Co and 1 Si; H to 1 Co": 1, "C to 2 Co; H to 1 Co": 1, "C to 1 Co and 1 Si": 1}, "bonds_to_the_slab_Å": {"C–Co": "1.99 to 2.37", "C–Si": "1.86 to 2.40", "H–Co": "1.63 to 1.78"}, "to_the_nearest_other_copy_Å": "2.44 to 2.92", "mean_bader_charge_e": -0.45, "work_function_eV": 4.17, "largest_move_of_a_slab_atom_Å": 1.13, "the_last_copy_is_bonded": "C to 1 Co and 1 Si", "the_last_copy's_wavenumbers_cm-1": "285 344 491 526 802 868 1268 1411 1469 2975 3070 3098", "structure_Å": "C 8.87 9.19 1.95; C -1.25 6.59 2.13; C 3.73 0.07 1.63; C 2.84 3.98 1.90; C 1.22 6.23 1.07; C 5.66 3.30 2.01; C 8.51 6.35 1.25; C 0.03 4.09 2.95; C 3.27 7.45 2.80; C 10.54 2.94 1.02; C 6.53 0.63 1.62; C 9.32 0.49 2.29; C 5.68 6.21 2.08; C 8.51 3.58 2.21; C 1.58 1.76 1.65"}}, {"copies": 16, "per_nm²": 13.7, "mean_of_all_copies_eV": {"rev-vdW-DF2": -1.08, "r²SCAN+rVV10": -0.96, "optB88-vdW": -1.03, "RPBE": -0.34}, "in_rev-vdW-DF2": {"copies_by_their_bonds": {"C to 1 Co": 6, "C to 1 Si": 6, "C to 2 Co and 1 Si; H to 1 Co": 2, "C to 1 Co and 1 Si; H to 1 Co": 2}, "bonds_to_the_slab_Å": {"C–Co": "1.89 to 2.17", "C–Si": "1.91 to 2.41", "H–Co": "1.57 to 1.58"}, "to_the_nearest_other_copy_Å": "2.40 to 2.81", "mean_bader_charge_e": -0.45, "work_function_eV": 4.19, "largest_move_of_a_slab_atom_Å": 1.39, "the_last_copy_is_bonded": "C to 1 Co", "the_last_copy's_wavenumbers_cm-1": "333 392 464 501 734 865 1219 1430 1458 3042 3131 3186", "structure_Å": "C -0.33 6.05 2.20; C 3.15 0.77 2.33; C 3.10 5.85 2.95; C 4.91 7.89 1.04; C -1.34 7.89 1.04; C 2.05 3.32 1.92; C 5.34 3.47 1.72; C 5.92 6.05 2.20; C 9.40 0.77 2.32; C -0.09 0.78 1.78; C 9.36 5.85 2.95; C 8.29 7.75 1.50; C 11.59 3.47 1.72; C 8.30 3.32 1.92; C 2.04 7.75 1.50; C 6.16 0.78 1.78"}}], "denser_layers": "With 17 copies PET-MAD's relaxations left no such layer: two copies came within bonding distance (30 starts); one of the slab's atoms left its site (2 starts). DFT didn't try that count. So the last row is where the search ended, and a real layer may saturate before or after it.", "unevenness": "In rev-vdW-DF2 these counts lie above patches of a thinner and a denser layer: 15 (1.52 eV a cell). Either the copies gather into islands, or the denser layer rebuilds the face, or the cell or the search missed a lower arrangement.", "lower_structures": ["In rev-vdW-DF2, with 16 in the cell, a start in which two copies came within bonding distance ended 7.63 eV a cell lower, so that layer is at best metastable."], "whether_the_methods_agree_on_further_copies": {"margin_eV": 0.05, "on_each_member's_sign": {"agree": 5, "disagree": 1}, "on_each_pair's_order": {"agree": 14, "disagree": 0, "too_close_to_tell": 1}}, "doubts": ["Some of these results are doubtful; see the notes after them."], "notes_on_the_results": {"doubts": ["With 13, 14, 15, 16 in the cell, atoms of the slab move by up to 1.5 Å, which the listed structures don't show. So those energies include a lifting of atoms or a rebuilding of the face, which wasn't searched for itself. They can lie several eV a cell above the lowest, so no further copy's energy is listed between such a row and the next."]}, "run_times": ["a search for a fragment's layers with the learned potential PET-MAD (168 atoms): 8,293 s on 16 vCPUs (AMD EPYC).", "anneals by molecular dynamics, and relaxations with a learned potential, and not DFT, 10 runs (100 to 160 atoms): 108 to 136 s each on one shared H100.", "relaxations with a learned potential, and not DFT, 10 runs (100 to 160 atoms): 1 to 4 s each on one shared H100.", "rev-vdW-DF2 relaxation of a slab in our DFT code, 42 runs (96 to 160 atoms): 26 to 1,049 s each on 16 vCPUs (AMD EPYC).", "rev-vdW-DF2 single point on a slab in our DFT code, with a search for lower electronic states, 12 runs (96 to 160 atoms): 18 to 776 s each on 16 vCPUs (AMD EPYC).", "r²SCAN+rVV10 single point on a slab in our DFT code, with a search for lower electronic states, 11 runs (96 to 160 atoms): 173 to 269 s each on 16 vCPUs (AMD EPYC).", "optB88-vdW single point on a slab in our DFT code, with a search for lower electronic states, 11 runs (96 to 160 atoms): 42 to 94 s each on 16 vCPUs (AMD EPYC).", "RPBE single point on a slab in our DFT code, with a search for lower electronic states, 11 runs (96 to 160 atoms): 36 to 81 s each on 16 vCPUs (AMD EPYC).", "rev-vdW-DF2 force constants of an adsorbate by finite differences in our DFT code, 10 runs (100 to 160 atoms): 433 to 658 s each on 16 vCPUs (AMD EPYC)."]}